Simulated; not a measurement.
{"film": "amorphous In–Ga–Zn oxide (In:Ga:Zn = 3:2:1)", "defect": "an added O₂ molecule", "series": "O₂ molecules in amorphous In–Ga–Zn oxide (In:Ga:Zn = 3:2:1), from site to site", "method": "Plane-wave PAW DFT in our DFT code, at the one k-point (¼, ¼, ¼) and at the film's own fixed lattice. r²SCAN found the structures, with the middle of a smooth cutoff at 330 eV in the searches and then at 540 eV. HSE06, DD-PBE0 and HISS are single points at those structures, at 510 eV. DD-PBE0 has 1/ε∞ = 0.267 of exact exchange, by the film's calculated ε∞, and HISS is a double range-separated hybrid. An even number of electrons was relaxed without spin, and then tested for a lower magnetic state in r²SCAN, but not in the hybrids. \"HSE06, relaxed\" is no single point, but has each structure converged again in HSE06. At each charge DFT relaxed starting structures about the site. Where a first round of those gave a form of the wanted sort, with an even number of electrons, a learned potential proposed more. The lowest form of that sort was taken, which needn't be the lowest in the cell. Where hops were searched, it then settled, step by step, into any lower minimum that it reaches with its charge kept, either over less than 0.2 eV or, if that minimum is no hop away, by a way no higher than its lowest hop. The film wasn't annealed about it. The two added O stay bonded: as a molecule at 0, a superoxide at −1 and a peroxide at −2. Unlike other even forms, the molecule was relaxed with spin, as a triplet, and has to keep at least 1.4 of its spin of 2 on its own atoms. Two separate added O may lie lower, and so may the charge −4, as two oxide ions. The first starts lay within about 3.5 Å of the chosen O, and were followed wherever they relaxed to. No dispersion correction was added, which would lower a molecule's energy in the film. Its turning and rattling are treated as harmonic vibrations, which is crude in a wide void. A formation energy has the Fermi level at the same method's conduction edge, counts O from ½O₂ at rest, and has Kumagai and Oba's correction for a charge's images. A level (q/q′) is the Fermi level at which those charges' lowest forms tie. Unless they say otherwise, levels are counted from the same method's conduction edge in the perfect cell, with its atoms at rest, so a positive one is in the band. The valence edge is that cell's highest filled level, and a level under it means that the holes would rather be in the band. Two charges' forms may lie at different places, and what is calculated from both then includes the energy of that move. The edges are from a 2×2×2 mesh through Γ. Electrons that spread over more than a quarter of the atoms are the band's, and give no value. Atoms' charges and spins, lengths and harmonic wavenumbers are r²SCAN's, the last with all but the defect's own atoms held. A free energy adds the ideal gases, those atoms' modes and an O₂'s spin states, less the chosen O's three modes for each O of the film that those atoms include or replace, and no other change in the film's vibrations or edges. To see whether the glass itself had relaxed, each of r²SCAN's forms was undone and relaxed, which can miss a gain. A form one hop away wasn't, and may include one. It's the end of a hop that was recorded, and others may end lower. In, Ga and Zn count as bonded to O, F or N within 2.65, 2.35 and 2.5 Å, and to Cl within 0.35 more. Two anions are bonded within 2.1 Å, or 2.3 with Cl. A metal's count of O leaves out an added O₂. Its bond to O is broken or made if it passes that length by 0.15 Å on both sides. Coordinates are in Å from the middle of the defect's anions, or from the O that has most of a lone hole, as are a form's distances to the chosen site and to other forms. The film's change leaves out any atom that is added or taken out, with its bonds.", "film's_making": "The film is modelled by 8 cubic, periodic and stoichiometric cells of 174 atoms, with no surface and no hydrogen of their own. A learned potential cooled each from a melt, at 10 K/ps from 1,900 to 700 K, at no pressure. r²SCAN relaxed the cells to zero pressure, though a cube keeps a shear stress of about 1 GPa, and aged them: it put a vacancy (neutral, and +2) or a proton at each O, or a hydride beside each metal atom, relaxed, undid that and relaxed again, and kept any form that was over 0.04 eV lower with no O–O or metal–metal bond. A wider search can still find lower ones. A sputtered or ALD film isn't made so, and its structure may differ.", "known_errors": "At 30 sites of ten such defects in three compositions, r²SCAN's search was repeated with up to twice the starts and other random shakes. Of their 55 forms, 51 kept their energy within 0.05 eV. The other four differed by 0.3 to 0.5 eV (20 to 35% of r²SCAN's mean gap), two each way, so a search can miss a lower form. In cells four times as large, relaxed again in r²SCAN at the lower cutoff and with no new search, 55 formation energies moved by 0.13 eV, and 39 levels by 0.12 (root mean squares; both about 9% of that gap). Those of charged added O, of two holes and of two trapped electrons moved by up to 0.5. At the same structures, 16 r²SCAN levels differed in VASP by 0.04 eV, and 47 formation energies by 0.08 (root mean squares; 3 and 6% of that gap). From each method's conduction edge, 27 two-electron levels of added O, and of N, F or Cl in an O's place, lay on average 0.60 eV higher in r²SCAN than in the RPA with G₀W₀'s edge, and 0.42 higher in HSE06 (20 and 14% of G₀W₀'s gap). DD-PBE0's and HISS's differed from the RPA's by 2 and 4% of it (root mean squares).", "lab_check": "No energy or level of this defect in an amorphous film was compared with a measurement, so those and their trends with composition are unchecked. We found no sound measured energy of a peroxide of In, Ga or Zn. In crystals, the enthalpies of making Li₂O₂, SrO₂ and BaO₂ from their metals' oxides and O₂ were compared with measured ones, at 298 K and with r²SCAN's harmonic modes. HSE06's were too high by 0.29 eV for each added O (a root mean square; 49% of their size), which misses our bar of 0.2 eV, DD-PBE0's by 49%, HISS's by 41% and r²SCAN's by 27%. HSE06's changes between metals were off by 17% of the measured changes, within our bar of 50%. HSE06's gap of amorphous InGaZnO₄ is 21% under measured ones, and DD-PBE0's and HISS's are 8 to 9% over.", "cell": {"atoms": "In36 Ga24 Zn12 O102", "side_Å": 13.08, "film's_density_g/cm³": 6.15}, "site": "cell 8, site 127, an O that was chosen beside its cell's widest void", "cell's_gap_eV": {"r²SCAN": 1.42, "HSE06": 2.54, "DD-PBE0": 3.39, "HISS": 3.45, "HSE06, relaxed": 2.6}, "calculated_static_permittivity_in_the_correction": 14.0, "charges": [{"charge": "0", "starting_structures": "28, of which 4 shared their charge with a band, or had another spin on the molecule", "it_is": "a triplet O₂ molecule", "bonds": ["O–O at 1.214 Å"], "its_anions": [{"atom": "O", "its_metals_(and_how_many_O_each_has)": "none", "Bader_charge_e": -0.06, "spin": 0.92}, {"atom": "O", "its_metals_(and_how_many_O_each_has)": "none", "Bader_charge_e": -0.11, "spin": 0.86}], "from_the_chosen_site_Å": 1.94, "film's_change": {"furthest_move": "O by 0.64 Å", "move_over_0.5_Å": "1 O"}, "its_own_atoms'_wavenumbers_cm⁻¹": [1504, 249, 217, 158, 131, 85], "formation_energy_eV": {"r²SCAN": 1.06, "HSE06": 1.51, "DD-PBE0": 1.48, "HISS": 1.4, "HSE06, relaxed": 1.49}, "to_add_for_a_free_energy_eV": {"against": "0.2 bar of O₂", "100 °C": 0.64, "250 °C": 0.87}}, {"charge": "−1", "starting_structures": "14", "it_is": "a superoxide ion", "bonds": ["O–O at 1.322 Å"], "its_anions": [{"atom": "O", "its_metals_(and_how_many_O_each_has)": "In at 2.35 Å (5 O)", "Bader_charge_e": -0.41, "spin": 0.47}, {"atom": "O", "its_metals_(and_how_many_O_each_has)": "In at 2.42 Å (6 O)", "Bader_charge_e": -0.41, "spin": 0.46}], "from_the_chosen_site_Å": 1.43, "film's_change": {"furthest_move": "O by 1.36 Å", "move_over_0.5_Å": "3 O", "bonds_broken": "1 In–O", "bonds_made": "1 Ga–O and 1 Zn–O"}, "its_own_atoms'_wavenumbers_cm⁻¹": [1191, 368, 255, 227, 176, 154], "highest_filled_Kohn–Sham_level,_where_it's_over_the_valence_edge_and_lies_at_the_defect,_from_the_conduction_edge_eV": {"r²SCAN": -0.71, "HSE06": -1.88, "DD-PBE0": -2.77, "HISS": -2.99, "HSE06, relaxed": -1.79}, "formation_energy_eV": {"r²SCAN": 0.57, "HSE06": 0.9, "DD-PBE0": 0.52, "HISS": 0.5, "HSE06, relaxed": 0.83}, "of_which_the_images'_correction_in_r²SCAN_eV": 0.06, "to_add_for_a_free_energy_eV": {"against": "0.2 bar of O₂", "100 °C": 0.69}}, {"charge": "−2", "starting_structures": "40", "it_is": "a peroxide ion", "bonds": ["O–O at 1.492 Å"], "its_anions": [{"atom": "O", "its_metals_(and_how_many_O_each_has)": "In at 2.27 Å (5 O), In at 2.28 Å (4 O)", "Bader_charge_e": -0.74}, {"atom": "O", "its_metals_(and_how_many_O_each_has)": "In at 2.32 Å (5 O), In at 2.36 Å (5 O)", "Bader_charge_e": -0.69}], "from_the_chosen_site_Å": 1.37, "film's_change": {"furthest_move": "O by 1.50 Å", "move_over_0.5_Å": "6 O, 1 In and 1 Zn", "bonds_broken": "3 In–O and 1 Zn–O", "bonds_made": "1 In–O, 1 Ga–O and 2 Zn–O"}, "atoms_within_3.5_Å_xyz": "O -0.42 -0.25 -0.56; O 0.42 0.25 0.56; In 1.44 1.68 -1.01; In -1.71 1.52 -1.15; In -0.77 1.84 1.77; O -0.15 2.80 -0.11; In -1.77 -2.06 -0.88; O -2.54 1.23 0.71; O 0.65 -2.76 0.87; O -0.19 1.52 -2.64; O 2.29 0.06 -2.04; In 0.56 -0.56 -3.04; Ga 2.02 -1.89 1.62; O -1.39 -1.20 -2.69; O 3.19 -1.12 0.43; O -2.49 -2.12 1.10; O 1.38 -2.55 -1.93", "its_own_atoms'_wavenumbers_cm⁻¹": [840, 420, 356, 314, 250, 244], "highest_filled_Kohn–Sham_level,_where_it's_over_the_valence_edge_and_lies_at_the_defect,_from_the_conduction_edge_eV": {"r²SCAN": -0.73, "HSE06": -1.77, "DD-PBE0": -2.63, "HISS": -2.75, "HSE06, relaxed": -1.68}, "formation_energy_eV": {"r²SCAN": 0.3, "HSE06": 0.48, "DD-PBE0": -0.27, "HISS": -0.36, "HSE06, relaxed": 0.39}, "of_which_the_images'_correction_in_r²SCAN_eV": 0.27, "to_add_for_a_free_energy_eV": {"against": "0.2 bar of O₂"}}], "between_the_charges'_forms_in_r²SCAN_Å": {"0 and −1": 0.5, "0 and −2": 0.8, "−1 and −2": 0.5}, "levels_from_the_conduction_edge_eV": {"(0/−2)": {"r²SCAN": -0.38, "HSE06": -0.51, "DD-PBE0": -0.87, "HISS": -0.88, "HSE06, relaxed": -0.55}, "(0/−1)": {"r²SCAN": -0.49, "HSE06": -0.61, "DD-PBE0": -0.96, "HISS": -0.91, "HSE06, relaxed": -0.66}, "(−1/−2)": {"r²SCAN": -0.27, "HSE06": -0.42, "DD-PBE0": -0.79, "HISS": -0.86, "HSE06, relaxed": -0.44}}, "correlation_energy_U,_the_second_electron's_level_less_the_first's_eV": {"r²SCAN": 0.23, "HSE06": 0.18, "DD-PBE0": 0.17, "HISS": 0.05, "HSE06, relaxed": 0.22}, "stablest_of_these_charges_at_the_conduction_edge,_before_any_hop": {"r²SCAN": "−2", "HSE06": "−2", "DD-PBE0": "−2", "HISS": "−2", "HSE06, relaxed": "−2"}, "those_methods_agree_on_it": true, "note_on_the_runs": "A run of rough relaxations has up to four, with the time of all and the steps of the longest.", "run_times": ["rough r²SCAN relaxations of a search, in our DFT code, 7 runs (176 atoms): 492 to 1,874 s each on 8 vCPUs (AMD EPYC, Intel Xeon).", "rough r²SCAN relaxations of a search, in our DFT code, 30 runs (174 to 176 atoms): 96 to 3,178 s each on 4 vCPUs (AMD EPYC, Intel Xeon).", "relaxations with a learned potential, and not DFT, 2 runs (176 atoms): 8 to 9 s each on one shared H100.", "r²SCAN relaxation and single point, in our DFT code (176 atoms): 591 s on 16 vCPUs (AMD EPYC).", "single points in HSE06, DD-PBE0, HISS, with the search for lower states, in our DFT code, 4 runs (174 to 176 atoms): 42 to 200 s each on one H100.", "HSE06 relaxation and single point, in our DFT code, 4 runs (174 to 176 atoms): 24 to 85 s each on one H100.", "r²SCAN force constants by finite differences, in our DFT code, 4 runs (174 to 176 atoms): 221 to 1,272 s each on 8 vCPUs (AMD EPYC, Intel Xeon).", "r²SCAN relaxation and single point, in our DFT code, 3 runs (174 to 176 atoms): 255 to 527 s each on 8 vCPUs (AMD EPYC, Intel Xeon).", "the molecule O₂ in each method, in our DFT code (2 atoms): 291 s on 8 vCPUs (AMD EPYC).", "single points in r²SCAN, HSE06, DD-PBE0, HISS, with the search for lower states, in our DFT code (174 atoms): 135 s on one H100.", "single points in HSE06, with the search for lower states, in our DFT code (174 atoms): 41 s on one H100."]}